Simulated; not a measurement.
{"formula": "AuSn4Te2Se", "space_group": "P2/m", "property": "orbital make-up of the electronic states", "method": {"name": "r²SCAN+rVV10, with Löwdin's projections of the states", "program": "our DFT code", "known_error": "In our tests on 61 crystals, our DFT code and VASP agreed within 0.05 eV on a centre and 1 point on a share nine times in ten, but another choice of orbitals often changes a share by 10 to 60% of itself, and typically moves a centre by 0.1 eV, or by 0.3 for an early metal's d and 0.7 for a metal's p."}, "notes": ["Our DFT code projects the states on free atoms' orbitals, made orthogonal by Löwdin's method, and our own script averages over energy, so counts and shares are approximate.", "A shell's centre is the mean energy of the middle 80% of its filled states, over all its element's atoms, and its marks are the means around their 10% and 90% points. Its count includes its share of the bonds, so a formally empty shell has one too.", "Energies are from the Fermi level, and states are counted down to −12 eV, or −17 for Sn 5s, Sn 5p, Te 5s, Te 5p and Se 4p. A shell may have gaps between its marks, so its centre is a mean and needn't be a level. Weight in a distant band can pull a mark far out, and the centre too.", "Densities of states are of both spins, and are converged to about 5%, except beside narrow peaks and in dips. Those at the Fermi level are averaged over about 0.1 eV, so beside a steep edge they take in its tail.", "The rest of the states lies in shells that aren't named, such as most elements' outer s, or in no orbital, as between the atoms. Most metals' empty p shells aren't projected on, so their neighbours' counts and shares take in part of that weight.", "These states are calculated without spin–orbit coupling, which would split Au 5d, Se 4p, Sn 5p and Te 5p."], "structure": {"cell": {"a": 7.374, "b": 4.189, "c": 7.46, "beta": 108.6}, "sites": [["Au", "1a", 0, 0, 0], ["Sn", "2m", 0.2225, 0, 0.7539], ["Sn", "2n", 0.2184, 0.5, 0.2318], ["Te", "1e", 0.5, 0.5, 0], ["Te", "1g", 0.5, 0, 0.5], ["Se", "1f", 0, 0.5, 0.5]], "relaxed_in": "r²SCAN+rVV10", "starting_structure": "a calculated one from the Alexandria database"}, "values": {"filled_shells": {"Au 5d": {"electrons_per_atom": 9.6, "centre_eV": -5.03, "lower_mark_eV": -6.1, "upper_mark_eV": -3.9}, "Sn 5s": {"electrons_per_atom": 1.8, "centre_eV": -6.69, "lower_mark_eV": -9.6, "upper_mark_eV": -1.5}, "Sn 5p": {"electrons_per_atom": 2.1, "centre_eV": -3.87, "lower_mark_eV": null, "upper_mark_eV": -0.7}, "Te 5s": {"electrons_per_atom": 1.8, "centre_eV": -11.66, "lower_mark_eV": -12.6, "upper_mark_eV": -7.0}, "Te 5p": {"electrons_per_atom": 4.2, "centre_eV": -3.24, "lower_mark_eV": -6.8, "upper_mark_eV": -1.3}, "Se 4p": {"electrons_per_atom": 4.4, "centre_eV": -3.85, "lower_mark_eV": -7.3, "upper_mark_eV": -1.5}}, "states_at_the_fermi_level_per_eV_per_atom": 0.31, "mean_states_per_eV_per_atom_in_ranges_from_the_fermi_level": {"−1.5 to 0 eV": 0.34, "−0.3 to 0 eV": 0.33, "0 to 0.3 eV": 0.36, "0 to 1.5 eV": 0.42}, "shares_at_the_fermi_level_percent": {"Sn 5p": 59, "Te 5p": 16, "Sn 5s": 9, "Se 4p": 5, "Te 5s": 2, "Au 5d": 2, "the rest": 7}, "states_at_the_fermi_level_per_eV_per_atom_of_its_element": {"Au 5d": 0.043, "Sn 5s": 0.055, "Sn 5p": 0.37, "Te 5s": 0.026, "Te 5p": 0.2, "Se 4p": 0.12}}, "ground_state": {"method": "r²SCAN+rVV10", "program": "our DFT code", "energy_above_hull_meV_per_atom": 52, "magnetic_order": "none"}, "notes_on_the_results": {"notes": ["Part of Sn 5p lies far down, among the s bands, which pull its lower mark down to −10.0 eV, so that isn't given as a value.", "Within 1.5 eV of the Fermi level the density of states, per eV and atom and averaged over about 0.1 eV, is highest (0.53) at +0.55 eV. It stays above half of that from −0.38 to +1.33 eV. Within 1.5 eV of the Fermi level it is lowest (0.20) at +1.45 eV."]}, "run_times": {"this_property": ["Our DFT code, r²SCAN+rVV10 single point with density of states (8 atoms, 225 k-points, 1,600-point k-mesh for the density of states): 44 s on 16 vCPUs (AMD EPYC)."]}}